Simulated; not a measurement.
{"formula": "Mg3Zn13", "space_group": "Amm2", "property": "relaxed structure and formation energy", "method": {"name": "r²SCAN", "program": "dft", "known_error": "On alloys and other crystals with few anions or none in our tests, it missed measured formation enthalpies by 0.05 eV per atom and volumes by 1.5% on average. Its competing phases and elements may have used any of our builds. Put on one zero, their energies agreed within 0.13 meV per atom in nine of ten, but about one magnetic run in fifty ended in another state."}, "notes": ["A learned potential took the relaxation's first steps, and DFT finished it. No distortion of lower symmetry was looked for, except any that an order of spins or orbitals brings, so the crystal may be unstable against one.", "The hull is built from a list of measured and predicted phases of these elements, in the same method. Most of those were relaxed by a learned potential and then loosely by DFT, which in a few left the potential's cell as it was.", "The states at the Fermi level are averaged over about 0.1 eV.", "A label such as Mg1 counts that element's sites, in the structure's order.", "The formation energy is relative to hcp Mg and hcp Zn.", "Our list of phases has no other structure of this formula, so none was compared."], "values": {"formation_energy_eV_per_atom": 0.014, "energy_above_hull_meV_per_atom": 113, "cohesive_energy_eV_per_atom": 1.5, "band_gap_eV": 0.0, "states_at_fermi_level_per_eV_per_atom": 0.3, "unenhanced_sommerfeld_coefficient_mJ_per_K2_per_mol_of_atoms": 0.7, "density_g_per_cm3": 6.21, "volume_Å3_per_atom": 15.42, "magnetic_order": "none", "dimensions_of_bonding": 3, "is_polar": true, "nearest_neighbours_Å": {"Zn–Zn": 2.68, "Mg–Zn": 2.77}, "neighbours": {"Mg1": "10 Zn at 2.77 to 2.84 Å and 2 Mg at 2.94 Å [cuboctahedron]", "Mg2": "11 Zn at 2.77 to 2.83 Å and 1 Mg at 2.94 Å [cuboctahedron]", "Zn1": "10 Zn at 2.73 to 2.88 Å and 2 Mg at 2.83 Å [cuboctahedron]", "Zn2, Zn3 and Zn6": "10 Zn at 2.68 to 2.87 Å and 2 Mg at 2.77 to 2.82 Å [cuboctahedron]", "Zn4": "11 Zn at 2.68 to 2.84 Å and 1 Mg at 2.79 Å [cuboctahedron]", "Zn5": "8 Zn at 2.73 to 2.89 Å and 4 Mg (1 at 2.77, 2 at 2.82 and 1 at 2.84 Å) [cuboctahedron]", "Zn7": "9 Zn at 2.74 to 2.89 Å and 3 Mg (1 at 2.78, 1 at 2.82 and 1 at 2.83 Å) [cuboctahedron]"}, "lowest_mixture_of_other_formulas": [{"formula": "Mg2Zn11", "space_group": "Pm-3", "share_of_atoms": 0.812, "formation_energy_eV_per_atom": -0.084, "structure_is_from": "the Materials Project"}, {"formula": "MgZn2", "space_group": "P6_3/mmc", "share_of_atoms": 0.188, "formation_energy_eV_per_atom": -0.165, "structure_is_from": "the Materials Project"}], "energy_above_that_mixture_meV_per_atom": 113}, "structure": {"cell": {"a": 7.851, "b": 7.896, "c": 7.958}, "sites": [["Mg", "2a", 0, 0, 0], ["Mg", "4c", 0.2566, 0, 0.2698], ["Zn", "2a", 0, 0, 0.5192], ["Zn", "2b", 0.5, 0, 0.0101], ["Zn", "2b", 0.5, 0, 0.5215], ["Zn", "4c", 0.2562, 0, 0.7575], ["Zn", "4d", 0, 0.2498, 0.7561], ["Zn", "4e", 0.5, 0.2433, 0.7658], ["Zn", "8f", 0.2579, 0.2509, 0.5155]], "relaxed_in": "r²SCAN", "before_relaxation": {"source": "a calculated one from the Alexandria database", "space_group": "Amm2", "cell": {"a": 7.707, "b": 8.2, "c": 8.208}, "sites": [["Mg", "2a", 0, 0, 0], ["Mg", "4c", 0.2584, 0, 0.2682], ["Zn", "2a", 0, 0, 0.5175], ["Zn", "2b", 0.5, 0, 0.0055], ["Zn", "2b", 0.5, 0, 0.5221], ["Zn", "4c", 0.2539, 0, 0.7552], ["Zn", "4d", 0, 0.2492, 0.756], ["Zn", "4e", 0.5, 0.2415, 0.7641], ["Zn", "8f", 0.2571, 0.2494, 0.5145]]}}, "notes_on_the_results": {"notes": ["No lower state came from starting with parallel spins."]}, "run_times": {"relaxation_and_ground_state": ["The learned potential PET-MAD, first guess at the structure, which DFT may not use (16 atoms): 16 s on 4 vCPUs (AMD EPYC).", "r²SCAN single point, 2 runs (16 atoms): 39 s (150 k-points, light settings) and 44 s (32 k-points, spin-polarised) on 4 vCPUs (Intel Xeon).", "r²SCAN single point, 3 runs (16 atoms): from 8 s (150 k-points, spin-polarised, light settings) to 28 s (392 k-points) on 16 vCPUs, summing to 58 s.", "r²SCAN relaxation, 2 runs (16 atoms): 28 s (150 k-points, 6 steps) and 49 s (392 k-points, 4 steps) on 16 vCPUs (Intel Xeon).", "r²SCAN single point with band energies (16 atoms, 192 k-points, bands at 154 k-points): 40 s on 16 vCPUs (Intel Xeon).", "Together these used 53 vCPU-minutes."]}}